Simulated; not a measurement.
{"film": "amorphous Zr₂Al₂O₇", "guest": "W", "charge": "+5", "method": "Plane-wave PAW DFT in our DFT code, at Γ, in fixed periodic cells with one added atom of the guest. Many starts were proposed by a learned potential, and r²SCAN found every structure here, with a cutoff of 330 eV, coarse grids and a held total spin. Energies are single points at those structures, with a free spin and the program's search for lower electronic states, in r²SCAN, r²SCAN+rVV10 and PBEsol at 570 eV, and in HSE06 and DD-PBE0 at 510 eV. (The cutoffs are smooth, and the program's warnings quote their upper ends, 10% higher.) Another method may prefer another site, spin or path than r²SCAN's. DD-PBE0 is PBE0 with 1/ε∞ of exact exchange, here 0.26. A full shell with a wide gap was tested for a magnetic state only in r²SCAN. There is no spin–orbit coupling, and no thermal or zero-point term. A cell's highest filled and lowest empty Kohn–Sham levels are given where they lie at the guest, shifted for its images, which can put them outside the gap.", "cells": "The film is modelled by 6 periodic cells, with no surface, which were chosen from 8 for a low energy and a wide gap. First the learned potential PET-MAD-S 1.6 quenched them from the melt at a median rate of about 60 K/ps, with springs to keep hot anions from pairing. r²SCAN, in an earlier build of our DFT code, then aged each by keeping whichever of over 100 local disturbances lowered it, and r²SCAN+rVV10 relaxed it to zero stress. This record uses 2 of them.", "check_against_measurements": "This film and charge haven't been checked. In the method's main check, which it missed, singly charged ions' barriers in SiO₂ and As₂Se₃ were about a quarter too low. Six looser comparisons were from 56% too low to 31% too high, and four disputed or doubtful measurements were missed by factors of 2 to 9.", "known_errors": "Cells' barriers scatter by a median 21% of their mean. A missed chain leaves a barrier too high, and a missed site too low. Searched twice as hard from another seed, 11 barriers under 2.8 eV moved by a mean of 7% (37% at worst). Higher ones are usually too high: 11 moved by a mean of 12% (39% at worst), mostly downwards. The RPA, at r²SCAN's structures, differed from 113 full shells' barriers by a mean of 4%, and VASP's r²SCAN from 14 barriers by 1%. In cells four times as large, 9 barriers at charge +1 moved by a mean of 1.4%, and 3 other saddles weren't found again. Real films have rarer and deeper traps, and other defects, than a few small cells do.", "film_alone": {"atoms_in_a_cell": {"Al": 20, "O": 70, "Zr": 20}, "density_g_per_cm3": 4.74, "r²SCAN_permittivity_at_Γ_as_a_median_of_three_cells": {"static": 15.85, "optical": 3.91}, "gap_at_Γ_eV": {"r²SCAN": 4.27, "r²SCAN+rVV10": 4.26, "PBEsol": 3.74, "HSE06": 5.4, "DD-PBE0": 6.26}}, "definitions": "A cell's barrier is the highest top on the lowest chain of hops found that takes the guest from its lowest site to a site at least 10 Å away, and counts from the lowest site. The search, in r²SCAN, pulled the guest from the low sites in many directions, ran elastic bands between some of them, converged the saddles that mattered, and relaxed to both sides of each. The other methods were run only at the first site and r²SCAN's one or two highest tops, so they can miss their own highest. It's that atom's own barrier, with no field and no other defect. The charge is the whole cell's, and the barrier has no correction for its images. The film's strain energy is that of its atoms as they stand, with the guest taken away, over the untouched film. Its lasting change compares the last site with the first, each emptied and relaxed. Two of the film's atoms count as bonded up to 0.33 Å over their covalent radii's sum, unless both are Si, Ge, B or P and they share two or more N, O or C neighbours. A bond is listed as broken or made only if their distance also changes by over 0.5 Å, and a metal's contacts with metals, Si or Ge aren't listed.", "this_charge's_mean_energy_over_the_stablest_at_mid-gap_eV": {"r²SCAN": 0.06, "HSE06": 0.0}, "mean_barrier_eV": {"r²SCAN": 5.64, "r²SCAN+rVV10": 5.66, "PBEsol": 5.11, "HSE06": 5.66, "DD-PBE0": 5.71}, "methods_spread_percent_of_r²SCAN's": 11, "methods_agree_on_the_cells'_order": true, "rates": {"about": "log₁₀ of the rate a second of such a move, from each method's mean barrier, with an assumed prefactor of 10¹³ a second, no field, and the film and the charge unchanged. An error of 0.2 eV is 1.5 powers of ten at 400 °C.", "100 °C": {"r²SCAN": -63.2, "r²SCAN+rVV10": -63.4, "PBEsol": -56.0, "HSE06": -63.4, "DD-PBE0": -64.1, "r²SCAN's_slowest_and_fastest_cells": [-64.2, -62.1]}, "400 °C": {"r²SCAN": -29.2, "r²SCAN+rVV10": -29.4, "PBEsol": -25.3, "HSE06": -29.4, "DD-PBE0": -29.7, "r²SCAN's_slowest_and_fastest_cells": [-29.8, -28.6]}}, "by_cell": {"cell 1": {"search": "459 pulls and 29 bands met 382 sites and 22 converged saddles, in 29,948 force calls, of which the last 2,696 gained little or nothing. It had gone on from a lower site that was found after it first ended.", "barrier_eV": {"r²SCAN": 5.71, "r²SCAN+rVV10": 5.71, "PBEsol": 5.1, "HSE06": 5.76, "DD-PBE0": 5.81}, "r²SCAN": {"lowest_site": {"film's_bonds_changed": {"broken": {"Al–O": 10, "Zr–O": 20}, "made": {"Al–O": 14, "Zr–O": 22}}, "neighbours_Å": "O 1.80, O 1.87, O 1.89, O 1.91, O 2.28, O 2.49", "guest's_Bader_charge_e": 2.75, "cell's_moment_μB": 1.0, "guest's_Hirshfeld_moment_μB": 0.69, "highest_filled_level": {"over_the_film's_valence_edge_eV": 1.13, "share_on_the_guest": 0.55}, "lowest_empty_level": {"over_the_film's_valence_edge_eV": 2.48, "share_on_the_guest": 0.47}, "film's_strain_energy_eV": 11.45, "atoms_within_3.6_Å_of_the_guest_xyz": "O 1.02 1.47 0.24; O 1.12 -1.47 -0.32; O -1.38 -0.96 -0.86; O -1.02 -0.09 1.62; O 0.52 0.52 -2.16; O -1.45 1.86 -0.79; Al 0.19 2.28 -1.61; Zr -0.43 -2.89 -1.14; Zr -2.78 0.70 -1.77; Zr -0.25 -0.40 3.55"}, "highest_top": {"distance_from_the_lowest_site_Å": 5.8, "film's_bonds_changed_since_then": {"broken": {"Al–O": 4, "Zr–O": 10}, "made": {"Al–O": 5, "Zr–O": 12}}, "neighbours_Å": "O 1.82, O 1.93, O 1.99, O 2.10, O 2.15, O 2.15, O 2.48, Zr 2.66", "guest's_Bader_charge_e": 2.7, "cell's_moment_μB": 1.0, "guest's_Hirshfeld_moment_μB": 0.46, "highest_filled_level": {"over_the_film's_valence_edge_eV": 0.72, "share_on_the_guest": 0.36}, "lowest_empty_level": {"over_the_film's_valence_edge_eV": 1.95, "share_on_the_guest": 0.36}, "film's_strain_energy_eV": 16.65, "atoms_within_3.6_Å_of_the_guest_xyz": "O -1.22 -0.06 -1.35; O -0.25 0.02 1.91; O -0.07 -1.97 0.27; O 1.21 -0.69 -1.57; O 1.97 -0.41 0.73; O -0.75 1.93 0.56; O 1.68 1.68 -0.73; Zr 1.57 1.64 1.39; Zr -0.53 -2.16 -1.77; Zr 1.31 -1.44 2.39; Al -1.87 2.53 -0.75; Zr 3.19 -0.04 -0.97; Al -1.30 2.15 2.39"}, "hops": [{"top_eV": 4.35, "top_is": "the highest point of a pull or a band, as no saddle converged", "neighbours_at_the_top_Å": "O 1.87, O 1.90, O 1.90, O 2.02, O 2.11, O 2.80, O 2.85", "next_site_eV": 1.24, "neighbours_there_Å": "O 1.82, O 1.93, O 1.95, O 1.96, O 2.03, O 2.85", "guest_moves_Å": 0.4, "film's_largest_move_Å": 2.1, "lesser_sites_passed": 2}, {"top_eV": 5.43, "top_is": "the highest point of a pull or a band, as no saddle converged", "neighbours_at_the_top_Å": "O 1.84, O 1.93, O 1.98, O 1.99, O 2.12, O 2.15", "next_site_eV": 1.24, "neighbours_there_Å": "O 1.85, O 1.85, O 1.94, O 2.07, O 2.08, O 2.17", "guest_moves_Å": 4.1, "film's_largest_move_Å": 3.3, "lesser_sites_passed": 9}, {"top_eV": 5.71, "top_is": "the highest point of a pull or a band, as no saddle converged", "neighbours_at_the_top_Å": "O 1.82, O 1.93, O 1.99, O 2.10, O 2.15, O 2.15, O 2.48, Zr 2.66", "next_site_eV": 2.33, "neighbours_there_Å": "O 1.77, O 1.93, O 1.96, O 1.98, O 2.11, O 2.30", "guest_moves_Å": 3.8, "film's_largest_move_Å": 1.5, "lesser_sites_passed": 1}, {"top_eV": 5.43, "neighbours_at_the_top_Å": "O 1.79, O 1.94, O 1.94, O 2.01, O 2.06, O 2.58", "next_site_eV": 2.6, "neighbours_there_Å": "O 1.77, O 1.93, O 1.95, O 1.96, O 2.14, O 2.43", "guest_moves_Å": 0.2, "film's_largest_move_Å": 0.8, "lesser_sites_passed": 2}, {"top_eV": 5.5, "top_is": "the highest point of a pull or a band, as no saddle converged", "neighbours_at_the_top_Å": "O 1.81, O 1.84, O 1.86, O 1.94, O 2.69", "next_site_eV": 1.16, "neighbours_there_Å": "O 1.89, O 1.93, O 1.98, O 2.01, O 2.09, O 2.20, O 2.27", "guest_moves_Å": 2.1, "film's_largest_move_Å": 1.9}, {"top_eV": 2.82, "neighbours_at_the_top_Å": "O 1.89, O 1.96, O 1.98, O 2.02, O 2.09, O 2.16, O 2.69", "next_site_eV": 2.13, "neighbours_there_Å": "O 1.91, O 1.93, O 2.00, O 2.01, O 2.03, O 2.08", "guest_moves_Å": 1.4, "film's_largest_move_Å": 1.7, "lesser_sites_passed": 1}], "film's_bonds_changed_at_the_end": {"broken": {"Al–O": 14, "Zr–O": 24}, "made": {"Al–O": 12, "Zr–O": 20}}, "lasting_change_in_the_film_eV": -1.01}}, "cell 2": {"search": "12 paths that a learned potential proposed, 350 pulls and 17 bands met 345 sites and 44 converged saddles, in 24,932 force calls, of which the last 5,112 gained little or nothing. It had gone on from a lower site that was found after it first ended.", "barrier_eV": {"r²SCAN": 5.56, "r²SCAN+rVV10": 5.6, "PBEsol": 5.13, "HSE06": 5.56, "DD-PBE0": 5.62}, "r²SCAN": {"lowest_site": {"film's_bonds_changed": {"broken": {"Al–O": 5, "Zr–O": 10}, "made": {"Al–O": 5, "Zr–O": 8}}, "neighbours_Å": "O 1.87, O 1.91, O 1.91, O 2.05, O 2.06, O 2.14", "guest's_Bader_charge_e": 2.83, "cell's_moment_μB": 1.0, "guest's_Hirshfeld_moment_μB": 0.75, "highest_filled_level": {"over_the_film's_valence_edge_eV": 0.58, "share_on_the_guest": 0.59}, "lowest_empty_level": {"over_the_film's_valence_edge_eV": 2.03, "share_on_the_guest": 0.57}, "film's_strain_energy_eV": 11.89, "atoms_within_3.6_Å_of_the_guest_xyz": "O 1.04 1.08 -1.11; O -1.40 1.24 0.38; O -0.59 -1.51 1.01; O -1.34 -0.18 -1.55; O 1.14 0.26 1.70; O 1.74 -1.21 -0.31; Al -2.64 1.03 -1.10; Zr 0.81 -3.00 0.46; Zr 2.88 0.05 -1.85; Zr -1.66 1.91 2.33; Al -1.18 -0.80 -3.20; Zr 0.41 -1.24 3.25; Al 1.46 2.70 -1.81; Zr 3.24 -0.80 1.26"}, "highest_top": {"distance_from_the_lowest_site_Å": 5.1, "film's_bonds_changed_since_then": {"broken": {"Al–O": 7, "Zr–O": 13}, "made": {"Al–O": 6, "Zr–O": 13}}, "neighbours_Å": "O 1.79, O 1.85, O 2.00, O 2.04, O 2.14, O 2.60", "guest's_Bader_charge_e": 2.7, "cell's_moment_μB": 1.0, "guest's_Hirshfeld_moment_μB": 0.63, "highest_filled_level": {"over_the_film's_valence_edge_eV": 0.23, "share_on_the_guest": 0.46}, "lowest_empty_level": {"over_the_film's_valence_edge_eV": 1.78, "share_on_the_guest": 0.49}, "film's_strain_energy_eV": 15.32, "atoms_within_3.6_Å_of_the_guest_xyz": "O -1.25 -0.04 -1.27; O 1.31 0.19 -1.29; O 1.45 -1.21 0.64; O -1.50 0.18 1.37; O 0.29 1.99 0.72; O -0.07 -2.31 -1.20; Al -1.93 1.67 -1.54; Zr -1.12 -1.74 2.20; O 1.97 0.62 2.28; Zr 1.93 -1.87 -1.53; O -0.31 2.36 -2.00; O -2.15 -2.43 0.14; Al 3.13 -0.10 0.96; O 2.98 1.64 -0.24; Al 1.29 2.22 2.33; Zr 1.53 2.92 -1.22; Al -1.18 3.19 0.95; Al 1.71 -2.45 1.95"}, "hops": [{"top_eV": 3.89, "neighbours_at_the_top_Å": "O 1.86, O 1.90, O 1.97, O 1.99, O 2.15, O 2.21, O 2.57, Zr 2.76", "next_site_eV": 1.28, "neighbours_there_Å": "O 1.83, O 1.94, O 1.94, O 1.95, O 2.12, O 2.16, O 2.74", "guest_moves_Å": 2.4, "film's_largest_move_Å": 3.7, "lesser_sites_passed": 5}, {"top_eV": 5.49, "neighbours_at_the_top_Å": "O 1.77, O 1.79, O 1.82, O 1.95", "next_site_eV": 4.02, "neighbours_there_Å": "O 1.83, O 1.86, O 1.87, O 1.88, O 2.17, O 2.38", "guest_moves_Å": 2.4, "film's_largest_move_Å": 1.1, "lesser_sites_passed": 1}, {"top_eV": 5.56, "neighbours_at_the_top_Å": "O 1.79, O 1.85, O 2.00, O 2.04, O 2.14, O 2.60", "next_site_eV": 3.18, "neighbours_there_Å": "O 1.87, O 1.90, O 1.97, O 1.99, O 2.00, O 2.19", "guest_moves_Å": 1.7, "film's_largest_move_Å": 1.2, "lesser_sites_passed": 2}, {"top_eV": 3.76, "neighbours_at_the_top_Å": "O 1.90, O 1.92, O 1.92, O 1.97, O 2.00, O 2.16", "next_site_eV": 1.48, "neighbours_there_Å": "O 1.89, O 1.92, O 2.03, O 2.11, O 2.11, O 2.12, O 2.15", "guest_moves_Å": 0.1, "film's_largest_move_Å": 2.5, "lesser_sites_passed": 3}, {"top_eV": 2.28, "neighbours_at_the_top_Å": "O 1.84, O 1.97, O 1.98, O 2.01, O 2.08, O 2.19, O 2.59", "next_site_eV": 0.28, "neighbours_there_Å": "O 1.88, O 1.95, O 1.95, O 1.98, O 2.02, O 2.03", "guest_moves_Å": 1.2, "film's_largest_move_Å": 1.2, "lesser_sites_passed": 2}, {"top_eV": 5.16, "neighbours_at_the_top_Å": "O 1.74, O 1.92, O 1.93, O 1.94, O 2.15", "next_site_eV": 0.66, "neighbours_there_Å": "O 1.94, O 1.98, O 2.01, O 2.04, O 2.05, O 2.21, O 2.25", "guest_moves_Å": 4.0, "film's_largest_move_Å": 1.6, "lesser_sites_passed": 8}], "film's_bonds_changed_at_the_end": {"broken": {"Al–O": 10, "Zr–O": 12}, "made": {"Al–O": 9, "Zr–O": 16}}, "lasting_change_in_the_film_eV": -1.42}}}, "doubts": ["Some of these results are doubtful; see the notes after them."], "notes_on_the_results": {"doubts": ["The highest top in cell 1 is the highest point of a pull or a band, as no saddle converged, so it's rough, and more often too high than too low."]}, "run_times": ["further relaxations at one charge, in r²SCAN at the searches' cutoff, in our DFT code, 2 runs (111 atoms): 129 to 139 s each on one H100.", "a stretch of the search for hops, in r²SCAN at the searches' cutoff, in our DFT code, 9 runs (111 atoms): 596 to 3,069 s each on one H100.", "searches for saddles and their ends with a learned potential, and not DFT, 8 runs (111 atoms): 786 to 1,125 s each on one shared H100.", "bands that could complete a lower chain, in r²SCAN at the searches' cutoff, in our DFT code, 3 runs (111 atoms): 68 to 97 s each on one H100.", "relaxations of the film with the guest taken out, in r²SCAN at the searches' cutoff, in our DFT code, 4 runs (110 atoms): 393 to 695 s each on 4 vCPUs (AMD EPYC 9755).", "single points in r²SCAN, with the search for lower states, in our DFT code, 10 runs (110 to 111 atoms): 164 to 1,129 s each on 8 vCPUs (AMD EPYC 9755).", "single points in r²SCAN, then r²SCAN+rVV10, then PBEsol, with the search for lower states, in our DFT code, 5 runs (111 atoms): 207 to 351 s each on 8 vCPUs (AMD EPYC 9755).", "single points in HSE06, then DD-PBE0, with the search for lower states, in our DFT code, 5 runs (111 atoms): 23 to 31 s each on one H100.", "saddles from proposed paths, in r²SCAN at the searches' cutoff, in our DFT code, 2 runs (111 atoms): 198 to 418 s each on one H100."]}